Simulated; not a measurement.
{"formula": "C24H22Na2O12P4", "space_group": "P-1", "property": "orbital make-up of the electronic states", "method": {"name": "r²SCAN+rVV10, with Löwdin's projections of the states", "program": "our DFT code", "known_error": "In our tests on 61 crystals, our DFT code and VASP agreed within 0.05 eV on a centre and 1 point on a share nine times in ten, but another choice of orbitals often changes a share by 10 to 60% of itself, and typically moves a centre by 0.1 eV, or by 0.3 for an early metal's d and 0.7 for a metal's p."}, "notes": ["Our DFT code projects the states on free atoms' orbitals, made orthogonal by Löwdin's method, and our own script averages over energy, so counts and shares are approximate.", "A shell's centre is the mean energy of the middle 80% of its filled states, over all its element's atoms, and its marks are the means around their 10% and 90% points. Its count includes its share of the bonds, so a formally empty shell has one too.", "What a shell has below the lowest energy that is counted, as in the 2s bands of N, O and F, is left out, so its count can be short.", "Energies are from the valence-band top, and states are counted down to −12 eV. A shell may have gaps between its marks, so its centre is a mean and needn't be a level. Weight in a distant band can pull a mark far out, and the centre too.", "The shares of the highest filled and the lowest empty state are means over any states that are degenerate with them. Those within 0.3 eV can differ, since a flatter band nearby can outweigh that state.", "The rest of the states lies in shells that aren't named, such as most elements' outer s, or in no orbital, as between the atoms. Most metals' empty p shells aren't projected on, so their neighbours' counts and shares take in part of that weight.", "The remaining notes are on the crystal's structure and ground state.", "The gap in r²SCAN+rVV10 is typically 20 to 30% too narrow, by our tests."], "values": {"filled_shells": {"H 1s": {"electrons_per_atom": 0.6, "centre_eV": -6.06, "lower_mark_eV": -9.9, "upper_mark_eV": -2.8}, "C 2p": {"electrons_per_atom": 2.9, "centre_eV": -4.44, "lower_mark_eV": -9.3, "upper_mark_eV": -0.9}, "P 3p": {"electrons_per_atom": 1.3, "centre_eV": -6.02, "lower_mark_eV": -9.2, "upper_mark_eV": -3.1}, "O 2p": {"electrons_per_atom": 5.0, "centre_eV": -3.62, "lower_mark_eV": -8.0, "upper_mark_eV": -1.4}}, "shares_within_0.3_eV_of_the_valence_band_top_percent": {"C 2p": 90, "O 2p": 9, "the rest": 1}, "shares_within_0.3_eV_of_the_conduction_band_bottom_percent": {"C 2p": 89, "O 2p": 3, "P 3p": 3, "the rest": 5}, "shares_of_the_highest_filled_state_percent": {"C 2p": 90, "O 2p": 9, "the rest": 1}, "shares_of_the_lowest_empty_state_percent": {"C 2p": 89, "O 2p": 3, "P 3p": 3, "the rest": 5}}, "structure": {"cell": {"a": 5.654, "b": 7.814, "c": 14.174, "alpha": 89.19, "beta": 84.76, "gamma": 82.56}, "sites": [["Na", "2i", 0.1978, 0.3144, 0.008], ["H", "2i", 0.005, 0.0391, 0.7223], ["H", "2i", 0.0845, 0.0117, 0.1155], ["H", "2i", 0.1321, 0.5058, 0.7733], ["H", "2i", 0.1003, 0.0989, 0.5566], ["H", "2i", 0.1819, 0.1555, 0.4254], ["H", "2i", 0.2512, 0.5833, 0.6105], ["H", "2i", 0.2792, 0.2132, 0.2588], ["H", "2i", 0.3443, 0.6438, 0.4814], ["H", "2i", 0.4608, 0.718, 0.3184], ["H", "2i", 0.4462, 0.5404, 0.889], ["H", "2i", 0.5043, 0.095, 0.8974], ["C", "2i", 0.0276, 0.4745, 0.7171], ["C", "2i", 0.0357, 0.5232, 0.4504], ["C", "2i", 0.0946, 0.5172, 0.624], ["C", "2i", 0.1729, 0.6101, 0.2605], ["C", "2i", 0.1842, -0.0033, 0.6904], ["C", "2i", 0.237, 0.6091, 0.4269], ["C", "2i", 0.2397, 0.0301, 0.5952], ["C", "2i", 0.3041, 0.6519, 0.3339], ["C", "2i", 0.357, 0.911, 0.7448], ["C", "2i", 0.361, 0.1107, 0.3945], ["C", "2i", 0.4154, 0.1443, 0.2993], ["C", "2i", 0.4695, 0.9797, 0.5505], ["P", "2i", 0.2581, 0.6625, 0.1393], ["P", "2i", 0.2977, 0.8868, 0.8703], ["O", "2i", 0.0248, 0.8736, 0.8926], ["O", "2i", 0.1057, 0.5816, 0.0772], ["O", "2i", 0.2604, 0.8582, 0.1316], ["O", "2i", 0.3339, 0.0611, 0.916], ["O", "2i", 0.4547, 0.736, 0.9058], ["O", "2i", 0.4666, 0.4114, 0.88]], "relaxed_in": "r²SCAN+rVV10", "starting_structure": "a measured one from the Crystallography Open Database"}, "ground_state": {"method": "r²SCAN+rVV10", "program": "our DFT code", "energy_above_hull_meV_per_atom": 111, "magnetic_order": "none"}, "run_times": {"this_property": ["Our DFT code, r²SCAN+rVV10 single point with density of states (64 atoms, 60 k-points, 280-point k-mesh for the density of states): 2.0 min on 16 vCPUs (AMD EPYC)."]}}